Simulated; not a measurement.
{"formula": "MgSnP2O7", "space_group": "P-1", "property": "Bader charges", "method": {"name": "r²SCAN, with Bader's analysis of the density", "program": "our DFT code", "known_error": "In our tests on over 100 crystals, our DFT code's and VASP's mean charges of an element differed by 0.01 e in the median, and by about 0.3 e at most, in perchlorates, where our DFT code's match a calculation with all the electrons."}, "notes": ["Sites are numbered by element in the order of the structure's list, and are given only where an element's atoms differ by 0.05 e or more.", "A Bader charge is not an oxidation state: in a salt it's usually smaller, and in an alloy it also counts how the atoms share the space.", "Our own script averages the atoms' charges, and gives any maximum of the density on a bond between two like atoms of a non-metal or metalloid to those atoms.", "The values leave out spin–orbit coupling.", "The remaining notes are on the crystal's structure and ground state.", "The gap in r²SCAN is typically 20 to 30% too narrow, by our tests."], "caution": "The crystal's structure or ground state is in some doubt; see the notes after the results.", "values": {"mean_charges_e": {"Mg": 1.79, "Sn": 1.56, "P": 3.87, "O": -1.59}, "charges_of_unlike_sites_e": {"O1": -1.59, "O2": -1.63, "O3": -1.62, "O4": -1.61, "O5": -1.54, "O6": -1.53, "O7": -1.58}, "mean_basin_volumes_Å3": {"Mg": 5.4, "Sn": 20.7, "P": 2.8, "O": 15.3}}, "structure": {"cell": {"a": 6.602, "b": 6.859, "c": 7.032, "alpha": 76.25, "beta": 64.01, "gamma": 82.27}, "sites": [["Mg", "2i", 0.1799, 0.1733, 0.3979], ["Sn", "2i", 0.383, 0.2878, 0.7761], ["P", "2i", 0.1521, 0.6463, 0.1912], ["P", "2i", 0.2842, 0.8139, 0.7167], ["O", "2i", 0.0876, 0.3315, 0.6399], ["O", "2i", 0.1106, 0.9188, 0.6328], ["O", "2i", 0.1333, 0.7136, 0.9604], ["O", "2i", 0.2467, 0.4332, 0.1937], ["O", "2i", 0.2978, 0.7959, 0.1969], ["O", "2i", 0.4148, 0.6494, 0.5914], ["O", "2i", 0.4548, 0.9454, 0.7155]], "relaxed_in": "r²SCAN", "starting_structure": "a calculated one from the Materials Project"}, "ground_state": {"method": "r²SCAN", "program": "our DFT code", "energy_above_hull_meV_per_atom": 67, "magnetic_order": "none"}, "notes_on_the_results": {"notes": ["The remaining notes are on the crystal's structure and ground state.", "Another structure of this formula, one from the Materials Project in space group P2_1/c, lies 30 meV per atom below the crystal."]}, "run_times": {"this_property": ["Our DFT code, r²SCAN single point with Bader charges (22 atoms, 150 k-points): 20 s on 16 vCPUs (AMD EPYC)."]}}